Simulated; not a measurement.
{"formula": "Cu", "space_group": "Fm-3m", "property": "optical response and colour of a metal", "method": {"name": "r²SCAN", "program": "dft", "known_error": "In our tests on 21 metals, its reflectance near 633 nm missed the measured one by 4 percentage points in the median, but by 19 to 28 in copper, TiN and AuAl₂, and in an earlier test by 38 in VN."}, "notes": ["The spectrum is that of independent particles, without local fields or spin–orbit coupling. The free electrons' damping isn't calculated, but taken as 0.1 eV. The transitions between bands are smeared by 0.1 eV, and their lifetimes, which would smooth peaks and dips, are left out.", "A reflectance is a flat surface's at normal incidence, and the colour is that of its mirror reflection in daylight. They and ε are means over polarisations. The film is free-standing and has that mean ε, and the sunlight is AM1.5G. The sphere is far smaller than the wavelength, and a value for a range is a mean over photon energy.", "r²SCAN puts the filled d bands of Cu too high, so any transitions from them begin too low, in a true metal by some tenths of an eV.", "The lowest plasmon is taken as the first energy at which ε₁ rises through zero with an ε₂ under 2, or under 5 if that zero is sharp. The strongest peak of energy loss can lie far higher. Over 8 eV ε₁ often grazes zero, so the plasmon can be many eV wide, and another zero could have counted. Its energy hasn't been tested against measurement."], "caution": "The crystal's structure or ground state is in some doubt; see the notes after the results.", "values": {"unscreened_plasma_energy_of_free_electrons_eV": 9.27, "lowest_plasmon_eV": 10.51, "interband_onset_eV": 1.63, "reflectance_percent": {"450 nm": 58, "550 nm": 67, "633 nm": 70, "650 nm": 71}, "permittivity_at_633_nm": {"ε1": -10, "ε2": 9.1}, "interband_ε2": {"0.5 eV": 0.0, "0.75 eV": 0.0, "1 eV": 0.0, "1.25 eV": 0.0, "1.5 eV": 0.09, "2 eV": 8.2, "3 eV": 6.8, "5 eV": 7.2}, "plasmonic_quality_−ε1/ε2_at_633_nm": 1.1, "colour_CIELAB": {"L*": 85, "a*": 0, "b*": 8, "C*": 8}, "sunlight_absorbed_by_an_opaque_piece_percent": 19, "daylight_through_a_10_nm_film_percent": 38, "absorption_of_a_small_sphere_in_water_um2_per_um3": {"400 to 700 nm": 28, "700 to 1350 nm": 1.3}, "mean_interband_ε2_from_800_to_2500_nm": 0.01}, "measured": ["The measured plasma energy is 8.8 eV, by fitting optical data (quoted by Prandini et al., arXiv:1906.06942, 2019).", "Measured: plasma energy 8.8 eV (Drude fit to optical data).", "Measured: plasma energy 9.3 eV (bulk, Drude parameter)."], "structure": {"cell": {"a": 3.577}, "sites": [["Cu", "4a", 0, 0, 0]], "relaxed_in": "r²SCAN", "starting_structure": "a measured one from the Crystallography Open Database"}, "ground_state": {"method": "r²SCAN", "program": "dft", "energy_above_hull_meV_per_atom": 0, "magnetic_order": "none"}, "notes_on_the_results": {"notes": ["The mean ε₁ first rises through zero at 4.71 eV, but with an ε₂ of 5.3 that is too damped to count as a plasmon. The lowest zero that is sharp, or has little loss, is the plasmon at 10.51 eV.", "Up to 8 eV, the mean ε₂ of the transitions between bands has local peaks of 8.3 at 2.1 eV and 7.6 at 5.2 eV. It first reaches 1 at 1.63 eV. A clear window, in which it stays under 1 just above the plasmon, is looked for only where the plasmon lies under 5 eV.", "Between 0.5 and 5 eV, a small sphere of it in water absorbs with its most prominent peak at 4.00 eV, where its cross-section for each volume is 76 μm² per μm³ and ε is −1.8 + 5.1i. The sphere's plasmon needs ε₁ near −3.5 and a small ε₂.", "The remaining notes are on the crystal's structure and ground state.", "Learned potentials relaxed some other structures of this formula and put them higher, and DFT didn't calculate them, so one may still be lower."]}, "run_times": {"this_property": ["r²SCAN single point with independent-particle optics (1 atom, 17×17×17 k-mesh, 5 empty bands): 20 s on 4 vCPUs (AMD EPYC)."]}}